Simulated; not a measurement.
{"formula": "MnInAlS4", "space_group": "I-4", "property": "phonon spectrum", "method": {"name": "harmonic phonons by finite displacements in r²SCAN", "program": "The DFT code for the forces and phonopy 4.13 for the interpolation, with our own scripts for the force constants and sums", "known_error": "In our tests of r²SCAN on magnetic insulators, mostly with a U, the highest optical frequency at Γ, without any longitudinal shift, was typically 1% from the measured one and at worst 35% (17 crystals), and the entropy, which lacks the spins' part, up to 22% too low (4)."}, "notes": ["The force constants are from frozen waves at 8 distinct wavevectors, on a superlattice that is at least 10 Å across.", "Its magnetic state has less symmetry than its space group, as has any distortion that comes with it, which can split modes, and where it makes two kinds of one named point, the softer is listed.", "The LO–TO splitting is from Born charges and ε∞ found by perturbation theory with PBEsol+U, on the crystal as relaxed in PBEsol+U, with a U of 3.9 eV on Mn, so the longitudinal modes and the highest frequency are less sure than the rest.", "The optical frequencies at Γ are without the shift of the longitudinal modes.", "The sums over the modes are given whether or not the crystal survives to each temperature, and leave out anharmonicity, thermal expansion and the spins' part.", "An instability between the calculated wavevectors could be missed, as could a weak one to a uniform strain.", "The Debye temperature is that of a Debye spectrum with the same mean frequency, and can lie far from the usual one, which rests on the sound waves.", "The dispersion's lines are in the reciprocal axes of the conventional cell, and run from Γ up to the wave that doubles the primitive cell. A point with * is interpolated, which is least sure for the lowest branches, and can make a real mode imaginary. At ζ = 0 the longitudinal modes have their shift for that direction. The moments make some equivalent directions unlike. Each line is only one of those, and its indices don't say which.", "Wavevectors q are in the reciprocal axes of the conventional cell.", "The remaining notes are on the crystal's structure and ground state.", "r²SCAN can choose the wrong magnetic order, or give one to a crystal that really has none."], "caution": "The crystal's structure or ground state is in some doubt; see the notes after the results.", "structure": {"cell": {"a": 5.441, "c": 10.973}, "sites": [["Mn", "2a", 0, 0, 0], ["In", "2c", 0, 0.5, 0.25], ["Al", "2b", 0, 0, 0.5], ["S", "8g", 0.223, 0.2518, 0.6218]], "relaxed_in": "r²SCAN", "starting_structure": "a calculated one, made by putting other elements into a structure from the Materials Project or the Crystallography Open Database and relaxing it with the learned potential PET-OMat"}, "values": {"has_imaginary_modes": false, "highest_frequency_cm-1": 461, "optical_frequencies_at_gamma_cm-1": [92, 92, 119, 144, 149, 149, 207, 261, 261, 293, 298, 310, 310, 316, 347, 416, 416, 430], "highest_longitudinal_frequency_at_gamma_cm-1": 460, "frequencies_at_zone_boundary_cm-1": {"q = (1/2, 0, 1/2)": [49, 66, 84, 92, 107, 117, 143, 150, 154, 216, 230, 254, 284, 308, 310, 315, 324, 355, 423, 429, 449], "q = (1/2, 1/2, 0)": [51, 67, 72, 74, 86, 99, 130, 155, 160, 231, 261, 261, 265, 302, 311, 311, 320, 357, 419, 435, 440], "q = (0, 0, 1)": [66, 66, 77, 77, 98, 103, 141, 141, 142, 206, 266, 266, 275, 309, 309, 317, 317, 357, 422, 422, 461]}, "dispersion_cm-1": {"(ζ, 0, 0)": {"ζ = 0": [0, 0, 0, 93, 93, 119, 144, 149, 151, 207, 261, 273, 293, 298, 310, 316, 322, 347, 416, 430, 451], "ζ = 1/4*": [40, 44, 56, 92, 101, 112, 142, 151, 153, 207, 253, 260, 291, 306, 310, 316, 323, 350, 421, 427, 451], "ζ = 1/2*": [58, 65, 74, 97, 108, 117, 140, 152, 152, 216, 231, 254, 283, 309, 311, 315, 324, 356, 424, 430, 446], "ζ = 3/4*": [64, 68, 81, 88, 103, 109, 135, 147, 151, 209, 250, 261, 276, 309, 311, 316, 320, 357, 423, 432, 448], "ζ = 1": [66, 66, 77, 77, 98, 103, 141, 141, 142, 206, 266, 266, 275, 309, 309, 317, 317, 357, 422, 422, 461]}, "(ζ, ζ, 0)": {"ζ = 0": [0, 0, 0, 93, 93, 119, 144, 149, 151, 207, 261, 273, 293, 298, 310, 316, 322, 347, 416, 430, 451], "ζ = 1/8*": [25, 34, 46, 91, 96, 115, 142, 149, 154, 207, 257, 265, 291, 303, 311, 315, 324, 349, 418, 429, 450], "ζ = 1/4*": [44, 62, 71, 87, 97, 110, 139, 146, 157, 212, 244, 264, 286, 305, 311, 316, 324, 352, 421, 429, 447], "ζ = 3/8*": [50, 68, 76, 82, 93, 97, 131, 154, 158, 225, 245, 264, 277, 303, 309, 315, 322, 355, 420, 432, 442], "ζ = 1/2": [51, 67, 72, 74, 86, 99, 130, 155, 160, 231, 261, 261, 265, 302, 311, 311, 320, 357, 419, 435, 440]}, "(0, 0, ζ)": {"ζ = 0": [0, 0, 0, 92, 93, 122, 149, 149, 157, 207, 261, 261, 294, 298, 310, 310, 334, 347, 416, 416, 460], "ζ = 1/4*": [22, 22, 35, 91, 91, 120, 148, 148, 154, 207, 261, 261, 290, 300, 310, 310, 332, 349, 417, 417, 460], "ζ = 1/2*": [41, 41, 65, 88, 88, 115, 145, 145, 149, 207, 264, 264, 283, 304, 310, 310, 329, 353, 419, 419, 460], "ζ = 3/4*": [58, 58, 82, 82, 87, 109, 142, 142, 144, 206, 266, 266, 277, 309, 310, 310, 324, 356, 421, 421, 461], "ζ = 1": [66, 66, 77, 77, 98, 103, 141, 141, 142, 206, 266, 266, 275, 309, 309, 317, 317, 357, 422, 422, 461]}}, "density_of_states": {"bin_width_cm-1": 25, "percent_of_modes": [0, 2, 9, 12, 6, 9, 5, 0, 4, 5, 7, 4, 19, 0, 5, 0, 5, 8, 1]}, "mean_frequency_cm-1": 230, "mean_frequency_by_element_cm-1": {"Mn": 161, "In": 124, "Al": 326, "S": 250}, "debye_temperature_of_the_mean_frequency_K": 442, "widest_gap_cm-1": 58, "branch_groups": [{"branches": 6, "range_cm-1": [0, 122], "kinetic_energy_percent": {"In": 35, "S": 32, "Mn": 28}}, {"branches": 3, "range_cm-1": [129, 171], "kinetic_energy_percent": {"S": 63, "Al": 23}}, {"branches": 8, "range_cm-1": [206, 334], "kinetic_energy_percent": {"S": 76, "Mn": 14}}, {"branches": 1, "range_cm-1": [347, 358], "kinetic_energy_percent": {"S": 93}}, {"branches": 3, "range_cm-1": [416, 461], "kinetic_energy_percent": {"Al": 61, "S": 39}}], "zero_point_energy_meV_per_atom": 42.8, "vibrational_free_energy_meV_per_atom": {"50 K": 42, "100 K": 39, "200 K": 23, "298 K": -2, "600 K": -119, "1000 K": -334}, "vibrational_entropy_J_per_K_mol_atoms": {"50 K": 3.2, "100 K": 9.3, "200 K": 20.3, "298 K": 28.7, "600 K": 45.0, "1000 K": 57.4}, "isochoric_heat_capacity_J_per_K_mol_atoms": {"50 K": 5.8, "100 K": 12.2, "200 K": 19.4, "298 K": 22.0, "600 K": 24.2, "1000 K": 24.7}, "isochoric_specific_heat_at_298_K_J_per_g_K": 0.475, "mean_on_site_force_constant_N_per_m": {"Mn": 110, "In": 164, "Al": 200, "S": 140}, "rms_displacement_along_one_axis_at_298_K_Å": {"Mn": 0.115, "In": 0.109, "Al": 0.099, "S": 0.107}, "rms_displacement_along_one_axis_at_0_K_Å": {"Mn": 0.051, "In": 0.042, "Al": 0.053, "S": 0.054}, "rms_displacement_by_axis_at_298_K_Å": {"Mn": {"c": 0.124, "perpendicular to c": 0.11}, "In": {"c": 0.099, "perpendicular to c": 0.114}, "Al": {"c": 0.101, "perpendicular to c": 0.099}, "S": {"c": 0.108, "perpendicular to c": 0.106}}}, "ground_state": {"method": "r²SCAN", "program": "dft", "energy_above_hull_meV_per_atom": 24, "magnetic_order": "antiferromagnetic"}, "notes_on_the_results": {"notes": ["The zone's boundary is listed only where a wave doubles the cell. The softest mode there has 49% of its kinetic energy on In, 29% on S and 18% on Mn. In moves furthest.", "The forces are those of its calculated antiferromagnetic order at 0 K.", "The remaining notes are on the crystal's structure and ground state.", "Without a U, the gap in r²SCAN of a compound with moments on an open d shell can be several times too narrow."]}, "run_times": {"this_property": ["r²SCAN single point, 190 runs (spin-polarised): from 10 s (14 atoms, 64 k-points) to 26 s (28 atoms, 32 k-points) on 16 vCPUs (AMD EPYC), summing to 56 min.", "PBEsol+U single point, 2 runs (14 atoms, spin-polarised): 25 s (32 k-points) and 37 s (126 k-points) on 4 vCPUs (Intel Xeon).", "PBEsol+U relaxation (14 atoms, 32 k-points, spin-polarised, 5 steps): 37 s on 4 vCPUs (Intel Xeon 6975P-C).", "PBEsol+U single point with band energies, 2 runs (14 atoms, 126 k-points, spin-polarised): 27 s (bands at 15 k-points) and 91 s (bands at 130 k-points) on 4 vCPUs.", "PBEsol+U DFPT permittivity and Born charges with their ground state (14 atoms, 60 k-points, further k-points of its own for the field's response, spin-polarised): 52 s on 16 vCPUs (AMD EPYC).", "phonopy, phonon spectrum and thermal properties from given force constants (7 atoms): 2 s on 4 vCPUs (AMD EPYC).", "phonopy, phonon density of states from given force constants (7 atoms): 2 s on 4 vCPUs (AMD EPYC).", "phonopy, phonon dispersion from given force constants (7 atoms): 2 s on 4 vCPUs (AMD EPYC).", "Together these used 15 vCPU-hours."]}}